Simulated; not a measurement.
{"title": "Selective deposition: the packing of a layer of BuSH [butanethiol] on bare Ru(0001)", "series": [{"series": "Selective deposition: a layer of BuSH [butanethiol] on each surface", "what_changes": "the surface"}, {"series": "Selective deposition: a layer of each inhibitor on bare Ru(0001)", "what_changes": "the inhibitor"}], "layer": "a layer of C₄H₉S from BuSH, held by S–Ru bonds", "equation": "BuSH → C₄H₉S* + ½ H₂", "notation": "A star marks what is bound to the surface.", "method": {"slab": "The slab was cut from the bulk crystal, with 4 atomic layers. The lowest 2 are held at the bulk's places. Its pattern was then repeated in a wider cell. For this record DFT relaxed all but the 50 held atoms of the slab's 100 (Ru₁₀₀), in a periodic cell of 13.49 by 13.49 Å at 120° (1.57 nm²) that is 27.5 Å high.", "dft": "Plane-wave PAW DFT, with a cutoff of 510 eV (around which the plane waves fade out), a 2×2 mesh of k-points shifted from Γ by 0.5 and 0.5 of a step, Gaussian smearing of 0.2 eV and a dipole correction. Each gas is one molecule in a box, at the same cutoff. Structures were converged on r²SCAN+rVV10's own forces, nearly always to 0.04 eV/Å, and to 0.1 unless a doubt says otherwise, by our optimiser, in which a learned potential only chooses the next point. Each energy is then a single point with a search for lower electronic states, magnetic ones included. The values in optB88-vdW, rev-vdW-DF2 and RPBE are such single points on r²SCAN+rVV10's structures, and not those methods' own minima or saddles. RPBE has no dispersion term, so can put a state that dispersion binds, as it does a large adsorbed molecule, far too high.", "form": "Its form is the product of a first reaction on the clean face: scission of its S–H bond. Our rule on r²SCAN+rVV10's rates picked it as the likeliest to last, of the forms that were calculated. The hydrogen that it leaves on the face is taken to go as H₂, with no barrier calculated. The fragment may well go on to lose more, which this layer leaves out.", "search": "Molecules were added one at a time, from 981 starts in all, which the potential PET-MAD (PET-MAD-S 1.6, learned from r²SCAN without spin), with D3(BJ) added, relaxed and ranked. The molecules could change their sites, and evenly spaced starts were tried too. The best were also annealed from 450 K with a second learned potential. At each listed coverage DFT took a few steps from the best few of each search, and relaxed the lowest. A lower packing may exist.", "lower_forms": "In r²SCAN+rVV10, the search for a precursor's reactions on this layer found the layer with a hole 0.14 eV lower. DFT relaxed each such form, in which molecules or protons have moved. The energies below are the lowest forms', but the structures, their other properties and the run times are the first search's. RPBE wasn't run on all those forms, so some energies lack it."}, "known_errors": ["This method's transition states missed our check against measurements: r²SCAN+rVV10 put 18 of 19, mostly of small molecules on silicon and metals, lower against the gas than experiments do, and was off by 0.38 eV on average (76% of their mean size, or 3.7 decades in a rate at 250 °C), and rev-vdW-DF2 by 0.30 eV (59%). A second check judged r²SCAN+rVV10's mean errors by pass marks that we fixed beforehand. Its measurements are mostly of small molecules, and its desorptions mostly of weakly bound ones, near 200 K. The 55 free-energy barriers to desorption from metals were 22% off, mostly too high, which passes, but is no better than guessing one value for all (rev-vdW-DF2 was 30% off, mostly too low, and misses). Without Au and Ag r²SCAN+rVV10's error is 32%, which would miss. The 31 on bare oxides and graphite were 18% off, which passes (rev-vdW-DF2 was 29% off, and misses). The 20 prefactors of desorption were 1.5 decades off, mostly too high, which only just passes, but is no better than guessing one value for all. The 16 free-energy barriers to a first reaction on metals were 26% off, mostly too low, which misses (rev-vdW-DF2 was 26% off, mostly too low, and misses). The 14 free-energy barriers to a layer's decomposition on metals were 51% off, mostly too high, which misses, and is no better than guessing one value for all (rev-vdW-DF2 was 50% off, and misses). The worst was four times too high, in a perfect layer that left its fragments no free site, and 3 more layers gave no value. The 10 chances that a precursor reacts at a collision were 4.2 decades off, too high in 8, which misses, and is no better than guessing one value for all (rev-vdW-DF2 was 4.0 decades off, too high in 8, and misses). About half of those references are our estimates from the dose that saturates a face, whereas the calculation is for its best site. The 12 chances that H₂ or CH₄ reacts at a collision with a metal were 1.6 decades off, too high in 12, which passes (rev-vdW-DF2 was 1.0 decades off, too high in 10, and passes). The 43 full layers' densities were 27% off, which misses. On metals the outcome was right for 42 of 43 molecules that react on heating, and 18 of 27 that leave whole, which misses. Another 5 of its slowest cases hadn't ended. No rate was checked for a precursor of Mo, Ru or Hf, on a native oxide, or for any precursor on a layer.", "Of 30 random early layers that were searched again, twice as hard and from another seed, 28 (nine on conductors) were compared in r²SCAN+rVV10, as the other two had since been given another form. The full layer's count changed in 10 (36%), by one molecule in seven and by two in three, so its density is rough. At the same coverage the mean energy of adding moved by 0.05 eV on average (4% of its mean size), either way. The first molecule's moved by over 0.1 eV in five, and by 0.69 eV (32%) at most.", "Every molecule takes one form, that of the first on the clean face, and counts only if it lies about as close to the face as that. Later reactions, such as further bonds to the face or cross-links, are left out, as are the barriers to adding each molecule. The cell holds a whole number of molecules, so the density comes in steps of 0.63 per nm². A real layer has disorder and gaps that so small a cell can't show.", "Energies are electronic ones, extrapolated to no smearing, with no zero-point, thermal or entropy terms and no spin–orbit coupling. They hold for this slab and coverage, and the slab's size wasn't varied for this case.", "These are calculated steps on ideal slabs, and no forecast of whether or where a film grows, even where the methods agree. A rule that we built on such steps called 22 of 50 published cases of selective deposition rightly (44%), where always saying “no selectivity” gets 25."], "coverages": {"about": "An energy of adding is the equation's, for each molecule that was added since the row before, and is negative where that is favourable. Heights are those of each molecule's top atom above the clean face's four highest heavy atoms. The hidden share and the widest opening (a circle's diameter) are of the molecules' van der Waals spheres, seen from straight above. The spacing is the mean distance to the nearest molecule's foot. Charges are Bader's, for each molecule's largest fragment. All but the energies are r²SCAN+rVV10's.", "in_order": [{"molecules": 0, "per_nm2": 0.0, "dipole_e_Å": 0.04, "work_function_eV": 5.14}, {"molecules": 1, "per_nm2": 0.6, "energy_of_adding_eV": {"r²SCAN+rVV10": -2.93, "rev-vdW-DF2": -2.64, "optB88-vdW": -2.6, "RPBE": -1.4}, "bonds_to_the_face": {"S–Ru": {"for_each_molecule": 3.0, "mean_Å": 2.3}}, "heights_Å": [4.8], "spacing_Å": 13.5, "hidden_share": 0.2, "widest_opening_Å": 9.0, "charge_e": -0.26, "dipole_e_Å": 0.68, "work_function_eV": 4.41}, {"molecules": 2, "per_nm2": 1.3, "bonds_to_the_face": {"S–Ru": {"for_each_molecule": 3.0, "mean_Å": 2.29}}, "heights_Å": [4.8, 4.8], "spacing_Å": 7.1, "hidden_share": 0.38, "widest_opening_Å": 6.2, "charge_e": -0.29, "dipole_e_Å": 1.07, "work_function_eV": 3.96}, {"molecules": 3, "per_nm2": 1.9, "bonds_to_the_face": {"S–Ru": {"for_each_molecule": 3.0, "mean_Å": 2.3}}, "heights_Å": [4.8, 4.8, 4.8], "spacing_Å": 4.9, "hidden_share": 0.57, "widest_opening_Å": 6.1, "charge_e": -0.32, "dipole_e_Å": 1.36, "work_function_eV": 3.61}, {"molecules": 4, "per_nm2": 2.5, "bonds_to_the_face": {"S–Ru": {"for_each_molecule": 3.0, "mean_Å": 2.3}}, "heights_Å": [4.8, 4.8, 4.8, 4.9], "spacing_Å": 4.9, "hidden_share": 0.76, "widest_opening_Å": 3.0, "charge_e": -0.34, "dipole_e_Å": 1.58, "work_function_eV": 3.35}, {"molecules": 6, "per_nm2": 3.8, "bonds_to_the_face": {"S–Ru": {"for_each_molecule": 3.0, "mean_Å": 2.31}}, "heights_Å": [4.9, 4.9, 6.6, 7.0, 7.2, 7.4], "spacing_Å": 4.3, "hidden_share": 0.93, "widest_opening_Å": 1.2, "charge_e": -0.35, "dipole_e_Å": 1.92, "work_function_eV": 2.94}, {"molecules": 7, "per_nm2": 4.4, "bonds_to_the_face": {"S–Ru": {"for_each_molecule": 3.0, "mean_Å": 2.32}}, "heights_Å": [6.2, 6.5, 6.7, 7.1, 7.4, 7.5, 7.7], "spacing_Å": 4.4, "hidden_share": 0.97, "widest_opening_Å": 1.0, "charge_e": -0.36, "dipole_e_Å": 2.05, "work_function_eV": 2.78}, {"molecules": 8, "per_nm2": 5.1, "bonds_to_the_face": {"S–Ru": {"for_each_molecule": 2.9, "mean_Å": 2.33}}, "heights_Å": [7.0, 7.1, 7.1, 7.1, 7.2, 7.8, 7.8, 8.1], "spacing_Å": 4.0, "hidden_share": 0.99, "widest_opening_Å": 0.5, "charge_e": -0.36, "dipole_e_Å": 2.11, "work_function_eV": 2.7}, {"molecules": 9, "per_nm2": 5.7, "is": "the full layer", "bonds_to_the_face": {"S–Ru": {"for_each_molecule": 2.8, "mean_Å": 2.37}}, "heights_Å": [7.4, 7.5, 7.6, 7.6, 7.8, 7.9, 7.9, 7.9, 8.0], "spacing_Å": 3.6, "hidden_share": 0.99, "widest_opening_Å": 0.2, "charge_e": -0.35, "dipole_e_Å": 1.98, "work_function_eV": 2.86}, {"molecules": 10, "per_nm2": 6.3, "is": "one more than the full layer", "bonds_to_the_face": {"S–Ru": {"for_each_molecule": 3.0, "mean_Å": 2.33}}, "heights_Å": [7.7, 7.7, 7.7, 7.7, 7.7, 7.8, 7.8, 7.8, 7.8, 7.8], "spacing_Å": 3.5, "hidden_share": 1.0, "widest_opening_Å": 0.0, "charge_e": -0.34, "dipole_e_Å": 2.43, "work_function_eV": 2.31}]}, "full_layer": {"criterion": "By our own criterion the layer is full once further molecules would each gain over 2.0 eV less than the first, on average. That is, roughly and within bounds of our own, how much more weakly a molecule could bind and still be taken up and stay at 200 °C.", "molecules": 9, "per_nm2": 5.7, "count_by_each_method_among_the_listed_coverages": {"r²SCAN+rVV10": 9, "rev-vdW-DF2": 9, "optB88-vdW": 9, "RPBE": 9}}, "values": [{"quantity": "the energy of adding the first molecule", "eV": {"r²SCAN+rVV10": -2.93, "rev-vdW-DF2": -2.64, "optB88-vdW": -2.6, "RPBE": -1.4}, "agreement": "The slab's 3 methods with dispersion agree on the sign, and span 0.33 eV, or 11% of r²SCAN+rVV10's value. RPBE, without dispersion, has the same sign as r²SCAN+rVV10."}, {"quantity": "the mean energy of adding a molecule, up to the full layer", "eV": {"r²SCAN+rVV10": -2.42, "rev-vdW-DF2": -2.21, "optB88-vdW": -2.25, "RPBE": -0.79}, "agreement": "The slab's 3 methods with dispersion agree on the sign, and span 0.21 eV, or 9% of r²SCAN+rVV10's value. RPBE, without dispersion, has the same sign as r²SCAN+rVV10."}], "notes": ["On a 3×3 mesh of k-points, r²SCAN+rVV10 moves the first molecule's energy by +0.03 eV (1%).", "On a 3×3 mesh of k-points, r²SCAN+rVV10 moves the full layer's mean energy by +0.01 eV (0%)."], "structure": {"about": "The full layer as r²SCAN+rVV10 relaxed it, in Å, without the hydrogens on carbon. The vacuum lies along +z.", "cell_in_the_plane": [[13.49, 0.0], [-6.74, 11.68]], "molecules": ["C 4.61 8.56 18.93; C 5.08 9.61 17.93; C 5.20 9.09 16.49; C 3.85 8.88 15.84; S 4.02 8.57 14.03", "C 5.18 2.27 19.34; C 4.56 1.57 18.14; C 5.24 1.91 16.82; C 4.50 1.30 15.66; S 5.36 1.50 14.04", "C 9.81 2.47 19.30; C 9.40 1.64 18.09; C 10.10 2.09 16.81; C 9.70 1.23 15.63; S 10.66 1.56 14.07", "C 7.19 5.43 19.22; C 6.72 5.63 17.79; C 7.59 4.89 16.79; C 7.18 5.13 15.34; S 8.52 4.39 14.26", "C 1.25 9.53 18.73; C 0.12 10.31 18.09; C 0.23 10.43 16.57; C 0.16 9.09 15.86; S 0.02 9.32 14.04", "C 0.66 1.02 19.44; C -0.01 1.22 18.09; C 0.71 0.52 16.94; C -0.04 0.63 15.62; S 0.87 -0.35 14.32", "C 11.96 6.68 18.79; C 11.66 5.54 17.83; C 12.32 5.73 16.46; C 12.29 4.46 15.64; S 13.32 4.61 14.12", "C 1.73 4.65 19.25; C 2.28 5.41 18.06; C 2.39 4.56 16.80; C 2.85 5.37 15.60; S 3.59 4.30 14.29", "C -3.77 9.72 19.26; C -4.37 8.84 18.17; C -3.81 9.10 16.78; C -4.51 8.21 15.77; S -4.02 8.49 14.02"], "atoms_of_the_face_that_they_are_bonded_to": "Ru 12.13 0.78 12.31; Ru 9.43 0.77 12.29; Ru 6.77 0.77 12.31; Ru 4.05 0.77 12.29; Ru 1.35 0.78 12.34; Ru 10.78 3.11 12.32; Ru 8.07 3.15 12.30; Ru 5.40 3.10 12.31; Ru 2.69 3.15 12.35; Ru 0.00 3.14 12.32; Ru 9.41 5.43 12.32; Ru 6.75 5.47 12.28; Ru 4.05 5.42 12.31; Ru 1.33 5.48 12.29; Ru -1.34 5.44 12.30; Ru 8.09 7.77 12.32; Ru 5.43 7.77 12.35; Ru 2.70 7.77 12.32; Ru 0.01 7.79 12.32; Ru -2.68 7.75 12.31; Ru 6.75 10.18 12.35; Ru 4.05 10.11 12.31; Ru 1.34 10.13 12.31; Ru -1.34 10.12 12.30; Ru -4.02 10.12 12.33"}, "run_times": ["search for a layer's packing with the learned potential PET-MAD and D3(BJ), 13 runs (114 to 282 atoms): 327 to 1,805 s each on 32 vCPUs (AMD EPYC, Intel Xeon).", "r²SCAN+rVV10 relaxation, with the learned potential PET-MAD choosing the steps, 3 runs (100 to 212 atoms): 84 to 408 s each on 16 vCPUs (AMD EPYC, Intel Xeon).", "r²SCAN+rVV10 single point, with a search for lower electronic states, 14 runs (100 to 268 atoms): 1,310 to 3,265 s each on 16 vCPUs (AMD EPYC, Intel Xeon).", "anneals by molecular dynamics, and relaxations with a learned potential, and not DFT, 11 runs (114 to 268 atoms): 42 to 188 s each on one shared H100.", "r²SCAN+rVV10 start of a relaxation, with the learned potential PET-MAD choosing the steps, 55 runs (114 to 268 atoms): 216 to 977 s each on 16 vCPUs (AMD EPYC, Intel Xeon).", "r²SCAN+rVV10 relaxation of a molecule in the DFT code, with the learned potential PET-MAD choosing the steps, 2 runs (2 to 15 atoms): 13 to 36 s each on 8 vCPUs (AMD EPYC).", "r²SCAN+rVV10 single point of a molecule in the DFT code, with a search for lower electronic states, 2 runs (2 to 15 atoms): 14 to 39 s each on 8 vCPUs (AMD EPYC).", "search for a layer's weakest molecule with the learned potential PET-MAD and D3(BJ) (226 atoms): 213 s on 16 vCPUs (AMD EPYC).", "rev-vdW-DF2 single point, with a search for lower electronic states, 11 runs (100 to 240 atoms): 663 to 1,292 s each on 16 vCPUs (AMD EPYC).", "optB88-vdW single point, with a search for lower electronic states, 11 runs (100 to 240 atoms): 687 to 1,285 s each on 16 vCPUs (AMD EPYC).", "RPBE single point, with a search for lower electronic states, 11 runs (100 to 240 atoms): 497 to 1,010 s each on 16 vCPUs (AMD EPYC, Intel Xeon).", "rev-vdW-DF2 single point of a molecule in the DFT code, with a search for lower electronic states, 2 runs (2 to 15 atoms): 14 to 28 s each on 8 vCPUs (AMD EPYC).", "optB88-vdW single point of a molecule in the DFT code, with a search for lower electronic states, 2 runs (2 to 15 atoms): 14 to 29 s each on 8 vCPUs (AMD EPYC).", "RPBE single point of a molecule in the DFT code, with a search for lower electronic states, 2 runs (2 to 15 atoms): 7 to 17 s each on 8 vCPUs (AMD EPYC).", "r²SCAN+rVV10 single point, with a search for lower electronic states, 3 runs (100 to 226 atoms): 797 to 1,374 s each on 32 vCPUs (AMD EPYC)."]}